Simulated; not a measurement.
{"formula": "BaHgSe2", "space_group": "Pmc2_1", "property": "an insulator's quasiparticle gap, as photoemission measures it", "method": {"name": "G₀W₀, starting from the crystal as relaxed in r²SCAN+rVV10", "program": "dft", "settings": {"start": "HSE06"}, "as_run": ["G₀W₀ from HSE06, by the DFT code, on the structure that r²SCAN+rVV10 relaxed in the DFT code, with the screening's full dependence on frequency and without spin–orbit coupling or phonons."], "by_quantity": ["band gap, least direct gap: G₀W₀ from HSE06"], "in_general": "One step of many-body perturbation theory corrects a starting functional's band edges for screened exchange and correlation. Excitons, phonons and spin–orbit coupling, which usually lower absorption edges, are left out. Started from r²SCAN it averaged 0.1 eV above 24 simple solids' measured gaps, and started from HSE06 0.3, scattering by 0.2. From r²SCAN, shallow filled d levels left gaps too narrow, by 1.4 eV in CuCl and 0.5 in ZnO, probably partly because our basis is incomplete. The DFT code calculates the quasiparticle levels. Our own scripts extrapolate them in plane waves and k-points, interpolate the corrections onto the crystal's denser bands, and for heavy atoms may estimate spin–orbit coupling from its effect in r²SCAN."}, "notes": ["G₀W₀ from HSE06, by the DFT code, on the structure that r²SCAN+rVV10 relaxed in the DFT code, with the screening's full dependence on frequency and without spin–orbit coupling or phonons."], "caution": "Some of these results are doubtful; see the notes after them.", "structure": {"cell": {"a": 4.374, "b": 14.906, "c": 7.608}, "sites": [["Ba", "2a", 0, 0.1012, 0], ["Ba", "2a", 0, 0.3916, 0.3201], ["Hg", "2b", 0.5, 0.1433, 0.5066], ["Hg", "2b", 0.5, 0.3515, 0.8395], ["Se", "2a", 0, 0.2263, 0.621], ["Se", "2b", 0.5, 0.0164, 0.2755], ["Se", "2b", 0.5, 0.2603, 0.1116], ["Se", "2b", 0.5, 0.4701, 0.6113]], "relaxed_in": "r²SCAN+rVV10", "starting_structure": "a measured one from the Crystallography Open Database"}, "values": {"band_gap_by_G₀W₀_from_HSE06_in_eV": 2.02, "least_direct_gap_by_G₀W₀_from_HSE06_in_eV": 2.06, "excess_of_the_least_direct_gap_over_the_band_gap_by_G₀W₀_from_HSE06_in_eV": 0.05}, "notes_on_the_results": {"notes": ["Band gap by G₀W₀: 2.02 eV, indirect, from Γ to the zone-boundary point k = (0, 0.5, 0). At their nearest, the two edges' k-points lie 0.21 Å⁻¹ apart. The least direct gap is 2.06 eV, at the zone-boundary point k = (0, 0.5, 0). Here k is in the reciprocal axes of the conventional cell.", "In HSE06, G₀W₀'s two edge states lie 1.57 eV apart. With bare exact exchange in place of HSE06's exchange and correlation they would lie 6.2 eV apart, so screening takes back 4.2 eV. The quasiparticles' weights Z are 0.78 at the top and 0.80 at the bottom.", "Convergence: 18 k-points, with the screening and the empty bands cut off at 100 eV, give an unconverged 2.01 eV. Extrapolating the mesh, from 6 and 18 points, changes that by −0.01 eV. Extrapolating the basis, by runs with harder PAW files and cutoffs of up to 260 eV on a coarser mesh, from r²SCAN, and by a remainder that is fitted to higher cutoffs in small cells, changes it by +0.01 eV. An edge lies between the mesh's points, where the correction is interpolated. The numerical error is about ±0.07 eV, mostly from the basis.", "Spin–orbit coupling narrows r²SCAN's gap by 0.08 eV."], "on_the_method": {"caveats": ["An edge lies between the mesh's points, where the correction is interpolated. The numerical error is about ±0.07 eV, mostly from the basis."], "uncertainty_of_the_calculation": {"band gap": "0.07 eV"}}}, "run_times": {"this_calculation": ["G₀W₀@HSE06 quasiparticle energies with their ground state (16 atoms, 6 k-points, 1,251 bands, 100 eV screening cutoff): 65 s on 16 vCPUs (AMD EPYC).", "G₀W₀@HSE06 quasiparticle energies with their ground state (16 atoms, 18 k-points, 1,251 bands, 100 eV screening cutoff): 74 s on 60 vCPUs (AMD EPYC).", "G₀W₀@r²SCAN quasiparticle energies with their ground state, 2 runs (16 atoms, 2 k-points): 33 s (1,251 bands, 100 eV screening cutoff) and 71 s (1,336 bands, 105 eV screening cutoff) on 4 vCPUs.", "G₀W₀@r²SCAN quasiparticle energies with their ground state (16 atoms, 2 k-points, 2,512 bands, 165 eV screening cutoff): 62 s on 16 vCPUs (Intel Xeon).", "G₀W₀@r²SCAN quasiparticle energies with their ground state (16 atoms, 2 k-points, 4,847 bands, 260 eV screening cutoff): 55 s on 60 vCPUs (AMD EPYC).", "r²SCAN+rVV10 single point with band energies (16 atoms, 24 k-points, bands at 7 k-points): 18 s on 4 vCPUs (AMD EPYC).", "r²SCAN single point, 2 runs (16 atoms): 19 s (24 k-points) and 53 s (80 k-points) on 4 vCPUs (AMD EPYC).", "r²SCAN single point with band energies (16 atoms, 24 k-points, bands at 44 k-points): 22 s on 16 vCPUs (Intel Xeon).", "r²SCAN single point with band energies, 3 runs (16 atoms, 24 k-points): from 17 s (bands at 2 k-points) to 26 s (bands at 8 k-points) on 4 vCPUs (AMD EPYC), summing to 65 s.", "r²SCAN+SOC single point with band energies (16 atoms, 24 k-points, with a search for the band edges over many further k-points): 49 s on 16 vCPUs (Intel Xeon).", "Together these used 3.3 vCPU-hours."]}}